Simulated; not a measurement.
{"formula": "Ni(NO3)2·2H2O", "space_group": "P2_1/c", "property": "electric field gradients and quadrupole couplings", "method": {"name": "r²SCAN+U+rVV10 (U = 2.4 eV on Ni)", "program": "our DFT code", "known_error": "In our tests on 74 crystals, none a known magnet or with a U, 83 quadrupole couplings lay typically 10% from the measured ones, but small ones can be far off, and in four salts with nearly degenerate d orbitals Fe's Mössbauer splittings were mostly 1.6 to 3 times too large."}, "notes": ["The gradients are for atoms at rest. Vzz is the tensor's principal value of largest size. A coupling is the size of eQVzz/h, for the isotope's tabulated quadrupole moment Q (Stone, IAEA, INDC(NDS)-0833, 2021). A site's number counts its element's sites in the structure's order.", "The gradient at Ni is less sure than the known error says. In our repeats of gradients over 0.3 × 10²¹ V/m² that passed our other checks, our DFT code's and VASP's sizes differed by over a quarter at 17 of 48 sites of Ni and 12 of 44 of Ir, against 4% of all others.", "The gradients are those of the magnetic state, whose order, uneven filling of the orbitals or slight distortion can give a site a gradient or an asymmetry that the structure's symmetry forbids. Where it makes a site's atoms differ, the largest is given. An NQR line leaves out the hyperfine field of that order, which would split it.", "Our tests had no ²H, and no ¹⁴N in a molecule. Where water or a CH₃, NH₃ or NH₄ group turns, a measured coupling is an average, and can be far smaller.", "The remaining notes are on the crystal's structure and ground state.", "In our tests on oxides of divalent Mn or Ni, the gap in r²SCAN with a U was mostly too narrow, by up to 1.8 eV.", "r²SCAN+U+rVV10 can choose the wrong magnetic order, or give one to a crystal that really has none."], "caution": "Some of these results are doubtful; see the notes after them.", "structure": {"cell": {"a": 5.606, "b": 5.816, "c": 8.325, "beta": 90.64}, "sites": [["Ni", "2a", 0, 0, 0], ["N", "4e", 0.2499, 0.1533, 0.2984], ["H", "4e", 0.2178, 0.6678, 0.1127], ["H", "4e", 0.4114, 0.7154, 0.512], ["O", "4e", 0.0468, 0.1182, 0.235], ["O", "4e", 0.2429, 0.7571, 0.51], ["O", "4e", 0.2593, 0.2284, 0.9272], ["O", "4e", 0.4323, 0.0774, 0.2406]], "relaxed_in": "r²SCAN+U+rVV10 (U = 2.4 eV on Ni)", "starting_structure": "a calculated one from the Materials Project"}, "values": {"sites": {"Ni": {"Vzz_1e21_V_per_m2": -4.6, "asymmetry": 0.08, "isotope": "61Ni", "quadrupole_coupling_size_MHz": 18.0, "highest_NQR_line_MHz": 9.03}, "N": {"Vzz_1e21_V_per_m2": 1.01, "asymmetry": 0.67, "Vzz_axis": "at 90° to its shortest bond (to O)", "isotope": "14N", "quadrupole_coupling_size_MHz": 0.502, "highest_NQR_line_MHz": 0.46}, "H1": {"Vzz_1e21_V_per_m2": 3.89, "asymmetry": 0.09, "isotope": "2H", "quadrupole_coupling_size_MHz": 0.269, "highest_NQR_line_MHz": 0.208}, "H2": {"Vzz_1e21_V_per_m2": 3.67, "asymmetry": 0.11, "isotope": "2H", "quadrupole_coupling_size_MHz": 0.254, "highest_NQR_line_MHz": 0.197}, "O1": {"Vzz_1e21_V_per_m2": 21.8, "asymmetry": 0.53, "isotope": "17O", "quadrupole_coupling_size_MHz": 13.5, "highest_NQR_line_MHz": 3.86}, "O2": {"Vzz_1e21_V_per_m2": -13.2, "asymmetry": 0.76, "isotope": "17O", "quadrupole_coupling_size_MHz": 8.15, "highest_NQR_line_MHz": 2.24}, "O3": {"Vzz_1e21_V_per_m2": 22.2, "asymmetry": 0.48, "isotope": "17O", "quadrupole_coupling_size_MHz": 13.8, "highest_NQR_line_MHz": 3.96}, "O4": {"Vzz_1e21_V_per_m2": -21.1, "asymmetry": 0.9, "isotope": "17O", "quadrupole_coupling_size_MHz": 13.0, "highest_NQR_line_MHz": 3.5}}}, "ground_state": {"method": "r²SCAN+U+rVV10", "program": "our DFT code", "energy_above_hull_meV_per_atom": 0, "magnetic_order": "ferromagnetic", "kind_of_order_is_decided_in_this_method": false}, "notes_on_the_results": {"notes": ["By Löwdin's projections, N's p orbital along the axis of Vzz holds 0.98 electrons, and the two across it 1.06 each on average. These counts move charge from anions to cations, so they compare only between sites with like neighbours, and to about 0.03 electron. In our tests an imbalance of under 0.2 electron followed the gradient poorly.", "Where the asymmetry is near 1, Vzz's sign and axis say little.", "The remaining notes are on the crystal's structure and ground state.", "The magnetic order is undecided, since the lowest states are too close to rank with confidence.", "The gap depends on the order: in r²SCAN+U+rVV10 and on the same k-points, another state, with opposed spins and no net moment, has a gap that is 0.10 eV wider."]}, "run_times": {"this_property": ["Our DFT code, r²SCAN+U+rVV10 single point with electric field gradients (30 atoms, 160 k-points, spin-polarised): 49 s on 16 vCPUs (AMD EPYC).", "Our DFT code, r²SCAN+U+rVV10 single point (30 atoms, 160 k-points, spin-polarised): 54 s on 16 vCPUs (AMD EPYC).", "Together these used 27 vCPU-minutes."]}}